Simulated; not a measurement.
{"formula": "Co2GaAl", "space_group": "P4/mmm", "property": "surface energy and work function", "of": {"face": "(1 1 1)", "termination": "Co2GaAl, with Co2GaAl at 2.02 Å beneath it as cut"}, "method": {"name": "r²SCAN on a slab", "program": "dft", "known_error": "In our r²SCAN tests on four faces of Fe and Ni, work functions were 0.25 to 1.0 eV too low, and Fe's mean surface energy matched measurement; other magnets' are untested."}, "notes": ["The slab was started in the crystal's magnetic order, and no other was tried at the face.", "The surface stress is rough: in our test on one face of a metal, it went from 0.8 to 1.9 N/m with the mesh and the thickness.", "The moments are sizes, for each element's outermost atoms, however deep those lie. Each is within a sphere whose radius is about 0.4 of its atom's shortest bond, so a change in that bond at the face changes the value by that alone.", "The cut breaks 17.6 Co–Al (2.47 Å), 17.6 Co–Ga (2.47 Å), 8.8 Co–Co (2.81 Å) and 8.8 Ga–Al (2.81 Å) bonds per nm², for the two new faces together.", "The slab is bare and stoichiometric. A learned potential (PET-OMat) chose its cut and starting positions, from which r²SCAN relaxed it. A reconstruction may have been missed, and no other thickness was tried.", "The remaining notes are on the crystal's structure and ground state.", "r²SCAN puts the magnetic metals Cr, Fe and Co too low in energy beside many of their compounds, so one that has been made can seem unstable, most of all where that element is among its competing phases.", "r²SCAN can give a metal moments that are too large, or that the real one lacks, and can choose the wrong order."], "caution": "Some of these results are doubtful; see the notes after them.", "values": {"surface_energy_J_per_m2": 1.92, "work_function_eV": 4.67, "tensile_surface_stress_averaged_over_directions_N_per_m": 2.8, "outer_atoms_move_out_from_slab_middle_A": {"Co": -0.04, "Ga": 0.15, "Al": 0.05}, "moment_within_spheres_of_topmost_atoms_μB": {"Co": 1.31}, "their_moment_within_spheres_in_the_crystal_μB": {"Co": 0.71}}, "structure": {"cell": {"a": 3.973, "c": 2.919}, "sites": [["Co", "2e", 0, 0.5, 0.5], ["Ga", "1a", 0, 0, 0], ["Al", "1c", 0.5, 0.5, 0]], "relaxed_in": "r²SCAN", "starting_structure": "a calculated one from the Alexandria database", "slab": {"atoms": 24, "thickness_A": 12.1, "surface_cell": {"a": 4.93, "b": 4.93, "gamma": 69.5}}}, "ground_state": {"method": "r²SCAN", "program": "dft", "energy_above_hull_meV_per_atom": 2, "magnetic_order": "antiferromagnetic"}, "notes_on_the_results": {"notes": ["Those differ slightly, which adds to the error of any difference between the runs, and can by itself fail a check."]}, "run_times": {"this_property": ["The learned potential PET-OMat, first guess at the structure, which DFT may not use (4 atoms): 9 s on 4 vCPUs (AMD EPYC).", "The learned potential PET-OMat, screening and relaxations of candidate slabs, 3 runs (at most 96 atoms): from 19 s (1 face) to 1.9 min (13 faces) on 16 vCPUs, summing to 2.9 min.", "r²SCAN relaxation in a fixed cell, 4 runs (spin-polarised, cell with vacuum): from 40 s (12 atoms, 130 k-points, 5 steps) to 88 s (32 atoms, 49 k-points, 5 steps) on 16 vCPUs (AMD EPYC), summing to 4.7 min.", "r²SCAN single point, 9 runs (spin-polarised): from 15 s (4 atoms, 4,508 k-points) to 3.4 min (32 atoms, 100 k-points, cell with vacuum) on 16 vCPUs (AMD EPYC), summing to 10 min.", "r²SCAN relaxation in a fixed cell (16 atoms, 100 k-points, spin-polarised, cell with vacuum, 7 steps): 7.7 min on 16 vCPUs (AMD EPYC).", "Together these used 6.8 vCPU-hours.", "These runs were for 5 cuts of its faces together."]}}